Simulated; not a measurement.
{"formula": "CaAu2GeSe4", "space_group": "I222", "property": "one free layer's structure and bands, and the energy to peel it off the crystal", "method": {"name": "r²SCAN+rVV10, with HSE06 for the gap that is marked so", "program": "dft", "known_error": "In our tests its exfoliation energies lay within the wide scatter of measurements for three crystals and 35% under the one measurement for a fourth, the gaps of 11 monolayers were on average a fifth narrower than tunnelling spectra give on a substrate (which itself narrows them), and the ionisation energies of three dichalcogenides were within 0.15 eV of the usual values on a substrate, so that with the narrow gaps their affinities came out 0.4 to 0.6 eV too large, while wide-gap BN's ionisation energy was 1.5 eV too small. Those tests were all without HSE06."}, "notes": ["Energies are for each Å² that the layer has in the crystal.", "The layer's other figures leave out spin–orbit coupling.", "The layer was relaxed with about 14 Å of vacuum between its images, keeping its symmetry, and wasn't tested for distortions or unstable vibrations. Its cell is converged to about 0.3% by its stress, with any steps made between relaxations in fixed cells.", "The space group and the ground state are the bulk crystal's, as are the sizes of the errors in the later notes, though their warnings about the method hold for the layer too.", "The remaining notes are on the crystal's structure and ground state.", "The gap in r²SCAN+rVV10 is typically 20 to 30% too narrow, by our tests."], "caution": "Some of these results are doubtful; see the notes after them.", "values": {"exfoliation_energy_meV_per_Å2": 23.6, "exfoliation_energy_meV_per_atom": 138, "layer_band_gap_eV": 2.4, "layer_gap_is_direct": true, "layer_valence_top_at": "Γ", "layer_conduction_bottom_at": "Γ", "layer_band_gap_hse06_eV": 2.98, "layer_band_gap_with_spin_orbit_eV": 2.23, "layer_ionisation_energy_eV": 6.14, "layer_electron_affinity_eV": 3.74, "layer_magnetic_order": "none", "layer_thickness_between_outermost_nuclei_Å": 3.06, "layer_strain_when_freed_percent": {"least": -5.7, "greatest": -4.3}, "layer_spacing_in_the_crystal_Å": 4.39, "shortest_contact_between_layers_Å": 3.31}, "structure": {"free_layer": {"layer_group_in_its_standard_setting": "p222", "cell": {"a": 6.206, "b": 6.829, "gamma": 90.0}, "columns": ["element", "x", "y", "height_Å"], "atoms": [["Ca", 0.0, 0.0, 0.0], ["Au", 0.5, 0.258, 0.0], ["Au", 0.5, 0.742, 0.0], ["Ge", 0.0, 0.5, 0.0], ["Se", 0.201, 0.6976, -1.528], ["Se", 0.799, 0.3024, -1.528], ["Se", 0.201, 0.3024, 1.528], ["Se", 0.799, 0.6976, 1.528]], "relaxed_in": "r²SCAN+rVV10"}, "bulk_crystal": {"cell": {"a": 6.584, "b": 7.136, "c": 8.773}, "sites": [["Ca", "2a", 0, 0, 0], ["Au", "4h", 0.5, 0.2866, 0], ["Ge", "2d", 0, 0.5, 0], ["Se", "8k", 0.2004, 0.3049, 0.1622]], "relaxed_in": "r²SCAN+rVV10", "starting_structure": "a calculated one from the Alexandria database"}}, "ground_state": {"method": "r²SCAN+rVV10", "program": "dft", "energy_above_hull_meV_per_atom": 68, "magnetic_order": "none"}, "notes_on_the_results": {"notes": ["Where the edges lie is less sure than the gap, since other valleys may come close.", "In HSE06, by the DFT code, at the same positions and without spin–orbit coupling, the layer's gap is 2.98 eV, direct or nearly so. The crystal's gap in HSE06 is 1.58 eV.", "In the DFT code's r²SCAN+rVV10, the layer's gap is 2.23 eV with spin–orbit coupling and 2.40 eV without.", "The shortest contact between the crystal's layers is Au–Se, which may be partly a chemical bond, unlike those in the van der Waals crystals of our tests."]}, "run_times": {"this_property": ["r²SCAN+rVV10 single point, 12 runs (8 atoms): from 22 s (16 k-points, cell with vacuum) to 43 s (112 k-points) on 4 vCPUs (AMD EPYC), summing to 6.3 min.", "r²SCAN+rVV10 relaxation in a fixed cell, 7 runs (8 atoms, 16 k-points, cell with vacuum): from 26 s (5 steps) to 48 s (6 steps) on 4 vCPUs (AMD EPYC), summing to 4.5 min.", "r²SCAN+rVV10 single point with band energies, 2 runs (8 atoms, 16 k-points, bands at 36 k-points, cell with vacuum): 20 s each on 16 vCPUs (AMD EPYC).", "r²SCAN+rVV10 single point with band energies, 2 runs (8 atoms, 16 k-points, bands at 8 k-points, cell with vacuum): 29 to 35 s each on 4 vCPUs (AMD EPYC).", "HSE06 single point with band energies (8 atoms, 18 k-points, bands at 5 k-points): 51 s on 32 vCPUs (AMD EPYC).", "HSE06 single point (8 atoms, 4×4×4 k-mesh): 22 s on 16 vCPUs (AMD EPYC).", "r²SCAN+rVV10+SOC single point with band energies, 2 runs (8 atoms, 12 k-points, cell with vacuum): 29 s (with a search for the band edges over many further k-points) and 38 s (bands at 11 k-points) on 16 vCPUs (AMD EPYC).", "Together these used 1.8 vCPU-hours."]}}